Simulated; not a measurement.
{"material": "amorphous Si₆₇C₃₃ at 2.376 g/cm³", "family": "covalent amorphous films", "design": {"base": "Si", "second": "C", "second_percent": 33, "third": null, "third_percent": 0, "fourth": null, "fourth_percent": 0, "packing": 96}, "nominal_atomic_percent": {"C": 33.0, "Si": 67.0}, "method": "One cell of this glass, which learned potentials quenched from the melt and DFT then relaxed. One cell's values scatter about the glass's. Springs hindered gas molecules from forming while it was hot, and where there is Si they also hinder any O from bonding to C or H. The density is an input. So fast a quench leaves far more dangling bonds than a real film has, and the composition may really crystallise or unmix. VASP then calculated the cells in r²SCAN+rVV10 at one k-point, without spin. A cell counts as relaxed if no force is over 0.15 eV/Å. A learned potential proposes how the ions follow a strain or a field, and directions in which it slides are pinned. That can leave one cell's modulus a fifth too high. The moduli are Voigt's averages, an upper bound. Neighbours are counted within 0.4 Å of the sum of their covalent radii but not across four-membered rings, and their means are over the atoms other than hydrogen. The mean bond length averages each kind of bond's median, and leaves out bonds to hydrogen. The formation energy is from the elements' crystals and molecules, whose runs had their own cutoff and k-meshes, with no correction. The electrons' responses are plain r²SCAN's. The spectrum is of independent electrons on a finer mesh, with the empty bands raised by HSE06's shift. The index is at 633 nm, from ε∞ in a finite field, with that spectrum's dispersion. A defect's absorption can pull a cell's index below √ε∞.", "check_against_measurements": {"summary": "Against measurements on deposited films, at their measured densities, this method's mean error, and its root-mean-square error in a change, were: Young's modulus 15% high and 31% (9 cases, and 4 with no value); index 31% high and 76% (10 cases, and 7 with no value); dielectric constant κ 4% low and 23% (13 cases, and 1 with no value). Over amorphous materials of all sorts, they were 1% high and 2% for 50 bond lengths, and 1% high and 13% for 53 coordination numbers. The index did no better than predicting no change. No formation energy or thermal conductivity was compared.", "properties": {"Young's modulus": {"bar": "missed, with an error in a change of 31%, against a bar of 22% and 143% for predicting no change", "least_change_taken_as_resolved": "37%"}, "dielectric constant κ": {"bar": "missed, with an error in a change of 23%, against a bar of 15% and 40% for predicting no change", "least_change_taken_as_resolved": "27%"}, "mean bond length": {"bar": "missed, with an error in a change of 2.7% among films, against a bar of 2% and 22% for predicting no change", "least_change_taken_as_resolved": "4%"}, "mean coordination number": {"bar": "missed, with an error in a change of 13% (15% among films), against a bar of 10% and 69% for predicting no change", "least_change_taken_as_resolved": "17%"}}, "failed": {"refractive index": "an error in a change of 76%, against a bar of 3.5% and 18% for predicting no change"}}, "atoms_in_the_cell": {"C": 33, "Si": 67}, "density_g_per_cm3": 2.376, "youngs_modulus_gpa": 160.844, "mean_coordination": 3.98, "mean_bond_length_angstrom": 2.085, "formation_energy_ev_per_atom": 0.259, "pressure_gpa": -4.875, "static_dielectric_constant": 13.184, "refractive_index": 3.414, "bulk_modulus_gpa": 81.543, "shear_modulus_gpa": 68.664, "electronic_dielectric_constant": 10.314, "hse06_gap_between_levels_at_gamma_ev": 0.988, "failures": [], "structure_from_the_learned_potential": {"cubic_cell_side_angstrom": 11.677, "positions_angstrom": {"C": [[11.331, 0.807, 0.854], [1.909, 3.289, 0.079], [1.179, 2.196, 3.137], [9.556, 11.212, 6.106], [0.101, 10.788, 7.977], [11.626, 10.962, 3.527], [3.709, 2.9, 9.081], [0.533, 1.037, 5.696], [9.247, 8.887, 8.343], [10.681, 8.081, 6.216], [1.259, 4.947, 3.025], [6.931, 0.362, 6.621], [1.556, 6.683, 0.749], [1.772, 9.723, 5.52], [11.276, 4.856, 10.488], [10.249, 6.1, 1.644], [9.805, 9.421, 1.604], [2.57, 5.625, 9.72], [9.853, 1.378, 3.495], [0.751, 9.522, 1.131], [10.678, 7.771, 10.913], [3.155, 5.212, 6.751], [2.876, 0.374, 7.355], [6.559, 2.869, 4.879], [9.408, 3.238, 0.975], [10.987, 1.866, 10.139], [11.639, 7.802, 3.625], [1.125, 3.065, 8.135], [1.835, 8.764, 10.008], [8.09, 9.909, 10.718], [8.876, 0.089, 8.882], [1.911, 0.39, 10.254], [10.989, 10.542, 10.445]], "Si": [[2.283, 6.916, 6.721], [8.19, 0.218, 10.659], [5.021, 5.738, 6.475], [10.343, 9.784, 7.103], [10.272, 4.728, 0.394], [9.306, 3.135, 2.907], [4.976, 7.797, 11.227], [2.0, 1.127, 4.415], [4.906, 1.381, 0.34], [2.985, 3.835, 5.49], [0.956, 10.4, 9.616], [9.888, 7.571, 4.56], [6.095, 11.202, 8.094], [3.244, 4.757, 3.344], [3.316, 7.621, 1.267], [0.141, 2.726, 6.478], [5.904, 1.837, 6.217], [9.251, 5.62, 3.221], [0.84, 3.67, 4.356], [1.955, 3.437, 1.967], [1.794, 10.61, 3.85], [8.194, 0.316, 3.231], [5.533, 2.807, 8.454], [10.66, 0.206, 9.234], [3.649, 9.438, 10.047], [11.071, 10.645, 0.562], [6.908, 5.514, 2.862], [9.601, 3.221, 7.351], [6.118, 1.079, 10.021], [7.914, 10.063, 8.868], [4.475, 5.574, 10.323], [2.421, 1.558, 8.743], [11.336, 9.353, 2.653], [9.574, 7.697, 0.745], [8.056, 9.776, 2.247], [0.698, 8.084, 5.381], [11.188, 3.393, 9.174], [3.637, 1.556, 5.976], [9.814, 9.199, 10.127], [1.641, 7.143, 8.99], [11.476, 0.984, 2.626], [10.707, 0.284, 4.868], [7.287, 8.687, 0.244], [8.666, 0.884, 7.253], [3.333, 11.374, 11.417], [0.803, 8.182, 11.533], [2.495, 9.904, 1.622], [0.827, 1.603, 11.236], [4.699, 6.595, 2.973], [7.849, 10.957, 5.324], [2.628, 4.287, 8.358], [0.413, 6.42, 2.318], [9.722, 7.18, 7.653], [7.578, 8.741, 4.416], [3.781, 3.207, 11.004], [5.266, 7.76, 5.009], [6.938, 2.254, 3.248], [6.679, 4.659, 5.107], [6.137, 5.097, 8.443], [7.275, 3.571, 1.349], [9.869, 1.664, 11.674], [3.43, 8.933, 6.139], [3.949, 10.481, 7.849], [11.065, 6.527, 9.575], [1.458, 5.105, 11.174], [1.293, 11.292, 6.673], [8.228, 5.228, 7.055]]}}, "structure_relaxed_by_dft": {"cubic_cell_side_angstrom": 11.677, "positions_angstrom": {"C": [[11.334, 0.8, 0.855], [1.914, 3.289, 0.084], [1.158, 2.191, 3.133], [9.565, 11.227, 6.118], [0.106, 10.791, 7.979], [11.627, 10.962, 3.538], [3.72, 2.898, 9.098], [0.547, 1.052, 5.692], [9.235, 8.877, 8.345], [10.69, 8.099, 6.233], [1.258, 4.948, 3.032], [6.94, 0.363, 6.623], [1.557, 6.687, 0.748], [1.786, 9.73, 5.539], [11.274, 4.851, 10.492], [10.257, 6.118, 1.654], [9.793, 9.429, 1.599], [2.57, 5.633, 9.708], [9.833, 1.377, 3.496], [0.73, 9.516, 1.14], [10.674, 7.771, 10.902], [3.164, 5.217, 6.739], [2.882, 0.395, 7.353], [6.551, 2.835, 4.808], [9.401, 3.236, 0.988], [10.983, 1.856, 10.14], [11.633, 7.806, 3.642], [1.134, 3.07, 8.135], [1.826, 8.769, 10.015], [8.103, 9.919, 10.723], [8.876, 0.08, 8.884], [1.911, 0.378, 10.245], [10.987, 10.547, 10.447]], "Si": [[2.292, 6.915, 6.708], [8.192, 0.219, 10.655], [5.032, 5.722, 6.464], [10.341, 9.8, 7.118], [10.296, 4.723, 0.418], [9.322, 3.136, 2.939], [4.967, 7.773, 11.205], [2.018, 1.129, 4.387], [4.905, 1.342, 0.366], [2.97, 3.834, 5.459], [0.953, 10.405, 9.617], [9.89, 7.567, 4.588], [6.096, 11.224, 8.114], [3.265, 4.751, 3.318], [3.31, 7.634, 1.263], [0.149, 2.74, 6.477], [5.897, 1.828, 6.203], [9.239, 5.631, 3.23], [0.818, 3.666, 4.367], [1.945, 3.44, 1.974], [1.81, 10.614, 3.859], [8.19, 0.298, 3.244], [5.538, 2.806, 8.438], [10.655, 0.201, 9.24], [3.643, 9.436, 10.069], [11.062, 10.644, 0.563], [6.908, 5.515, 2.849], [9.611, 3.209, 7.363], [6.145, 1.116, 10.038], [7.907, 10.057, 8.865], [4.472, 5.563, 10.329], [2.424, 1.563, 8.751], [11.322, 9.359, 2.658], [9.575, 7.702, 0.74], [8.038, 9.779, 2.238], [0.712, 8.096, 5.385], [11.195, 3.382, 9.185], [3.636, 1.578, 5.952], [9.818, 9.211, 10.125], [1.643, 7.148, 8.985], [11.466, 0.974, 2.627], [10.725, 0.285, 4.88], [7.284, 8.683, 0.236], [8.672, 0.891, 7.266], [3.318, 11.371, 11.44], [0.79, 8.19, 11.535], [2.484, 9.922, 1.629], [0.829, 1.579, 11.227], [4.696, 6.589, 2.953], [7.856, 10.944, 5.337], [2.636, 4.282, 8.356], [0.422, 6.428, 2.332], [9.719, 7.177, 7.647], [7.573, 8.744, 4.4], [3.782, 3.181, 11.027], [5.27, 7.758, 5.019], [6.892, 2.2, 3.164], [6.633, 4.65, 5.075], [6.124, 5.097, 8.448], [7.334, 3.617, 1.326], [9.862, 1.649, 11.675], [3.442, 8.927, 6.167], [3.956, 10.5, 7.863], [11.06, 6.521, 9.573], [1.463, 5.106, 11.174], [1.294, 11.309, 6.671], [8.229, 5.207, 7.027]]}}, "run_times": ["melt and quenches on learned NEPs in LAMMPS, and an anneal on PET-MAD-S 1.6, 6 runs (100 atoms): 2,255 to 2,467 s each on 4 vCPUs (Intel Xeon).", "r²SCAN+rVV10 relaxation in VASP, 6 runs (100 atoms): 475 to 924 s each on 16 vCPUs (AMD EPYC, Intel Xeon).", "r²SCAN response to a field in VASP, with no result: 48 s on 16 vCPUs (Intel Xeon).", "r²SCAN+rVV10 elastic constants in VASP, 6 runs (100 atoms): 916 to 1,349 s each on 16 vCPUs (AMD EPYC, Intel Xeon).", "HSE06 levels in VASP, 4 runs (100 atoms): 89 to 227 s each on 16 vCPUs (AMD EPYC, Intel Xeon).", "r²SCAN optical spectrum in VASP, 4 runs (100 atoms): 288 to 1,247 s each on 16 vCPUs (AMD EPYC, Intel Xeon).", "r²SCAN response to a field in VASP, 3 runs (100 atoms): 2,238 to 2,607 s each on 16 vCPUs (AMD EPYC, Intel Xeon).", "r²SCAN+rVV10 force constants in VASP, 3 runs (100 atoms): 478 to 778 s each on 16 vCPUs (AMD EPYC)."]}